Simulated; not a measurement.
{"formula": "Sr3MnSn2O9", "space_group": "P-3m1", "property": "band gap", "method": {"name": "HSE06, without phonons or spin–orbit coupling, but for the values that name the coupling", "program": "dft", "known_error": "In our tests on 44 magnetic insulators of 3d metals, HSE06 missed the measured gap, mostly an edge of absorption, by 0.7 eV on average, and was usually too wide."}, "notes": ["Whether the gap is direct is judged in the zone of the magnetic cell, which is twice as large as the crystal's primitive cell and folds its bands.", "Excitations within a partly filled d shell can absorb light far below this gap.", "That is with the moments along c, and is only an estimate, since a magnet's band edges may be other states in the two methods.", "The remaining notes are on the crystal's structure and ground state.", "r²SCAN+U can choose the wrong magnetic order, or give one to a crystal that really has none."], "structure": {"cell": {"a": 5.617, "c": 6.883}, "sites": [["Sr", "1a", 0, 0, 0], ["Sr", "2d", "1/3", "2/3", 0.3381], ["Mn", "1b", 0, 0, 0.5], ["Sn", "2d", "1/3", "2/3", 0.8263], ["O", "3e", 0.5, 0, 0], ["O", "6i", 0.1606, 0.8394, 0.6588]], "relaxed_in": "r²SCAN+U (U = 1.7 eV on Mn)", "starting_structure": "a calculated one from the Alexandria database"}, "values": {"band_gap_eV": 2.58, "gap_type": "indirect", "least_direct_gap_eV": 2.92, "band_gap_with_spin_orbit_eV": 2.57, "sizes_of_the_largest_moments_within_atomic_spheres_μB": {"Mn": 2.62}}, "ground_state": {"method": "r²SCAN+U", "program": "dft", "energy_above_hull_meV_per_atom": 42, "band_gap_eV": 1.53, "band_gap_with_spin_orbit_eV": 1.53, "magnetic_order": "antiferromagnetic"}, "notes_on_the_results": {"notes": ["The gap with spin–orbit coupling is HSE06's, less the 0.01 eV that the coupling takes from the gap in r²SCAN+U on this structure."]}, "run_times": {"this_property": ["HSE06 single point with band energies (30 atoms, 18 k-points, bands at 8 k-points, spin-polarised): 1.8 min on 16 vCPUs (AMD EPYC)."]}}